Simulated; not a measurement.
{"formula": "HfS2", "space_group": "P6_3/mmc", "property": "quasiparticle band gap", "method": {"name": "G₀W₀ from r²SCAN, without phonons or spin–orbit coupling, but for the values that name the coupling", "program": "dft", "known_error": "In our tests on nine chalcogenides, nitrides and silicides of early transition metals, G₀W₀ from r²SCAN missed the measured gap by 0.15 eV on average, and was usually too wide."}, "notes": ["For the gap with spin–orbit coupling, each band edge is moved as the coupling moves it in r²SCAN.", "Excitons absorb light below this gap: by some tens of meV in a covalent semiconductor, by up to several tenths of an eV in an oxide, and by 1 to 4 eV where molecular ions or separate groups, such as NO₂⁻ or VO₄³⁻, hold them.", "The DFT code gives the quasiparticle levels, and our own scripts extrapolate them in plane waves and k-points and interpolate them onto a denser mesh of k-points.", "Coordinates of k are in the reciprocal axes of the conventional cell."], "caution": "The crystal's structure or ground state is in some doubt; see the notes after the results.", "structure": {"cell": {"a": 3.63, "c": 12.9}, "sites": [["Hf", "2a", 0, 0, 0], ["S", "4f", "1/3", "2/3", 0.1114]], "relaxed_in": "r²SCAN+rVV10", "starting_structure": "a calculated one from the Alexandria database"}, "values": {"band_gap_eV": 2.27, "gap_type": "indirect", "valence_top_at": "near k = (0.1, 0.1, 0)", "conduction_bottom_at": "M", "least_direct_gap_eV": 2.93, "least_direct_gap_at": "near k = (0.25, 0, 0)", "numerical_error_eV": 0.06, "quasiparticle_weight_at_valence_top": 0.76, "quasiparticle_weight_at_conduction_bottom": 0.78, "gap_between_the_same_states_in_r²SCAN_eV": 1.37, "gap_between_the_same_states_with_bare_exchange_eV": 7.9, "band_gap_with_spin_orbit_eV": 2.23, "valence_top_with_spin_orbit_at": "Γ", "least_direct_gap_with_spin_orbit_eV": 2.94}, "measured": ["Measured on HfS2 (P-3m1): band gap 1.9 eV.", "Measured on HfS2 (P-3m1): band gap 1.96 eV (n-type).", "Measured on HfS2 (phase not stated): band gap 1.96 eV (single crystal, 298 K, indirect, E perpendicular to c, optical transmission)."], "ground_state": {"method": "r²SCAN+rVV10", "program": "dft", "energy_above_hull_meV_per_atom": 26, "band_gap_eV": 1.35, "band_gap_with_spin_orbit_eV": 1.32, "magnetic_order": "none"}, "notes_on_the_results": {"notes": ["G₀W₀ starts from r²SCAN without rVV10, whose gap on this structure is 1.37 eV.", "On 192 k-points, with the screening and the empty bands cut off at 100 eV, G₀W₀'s gap is an unconverged 2.15 eV. Extrapolating the mesh, from 72 and 192 points, changes that by +0.02 eV. Extrapolating the basis, by runs with harder PAW files and cutoffs of up to 260 eV on a coarser mesh, and by a remainder that is fitted to higher cutoffs in small cells, changes it by +0.11 eV. The numerical error is about ±0.06 eV, mostly from the basis.", "The remaining notes are on the crystal's structure and ground state.", "The crystal lies 26 meV per atom above another structure of this formula, in space group P-3m1."]}, "run_times": {"this_property": ["G₀W₀@r²SCAN quasiparticle energies with their ground state, 4 runs (6 atoms): from 6 s (16 k-points, 372 bands, 100 eV screening cutoff) to 19 s (72 k-points, 372 bands, 100 eV screening cutoff) on 4 vCPUs (AMD EPYC), summing to 48 s.", "G₀W₀@r²SCAN quasiparticle energies with their ground state, 2 runs (6 atoms): 19 s (16 k-points, 1,440 bands, 260 eV screening cutoff) and 22 s (192 k-points, 372 bands, 100 eV screening cutoff) on 16 vCPUs (AMD EPYC).", "r²SCAN+rVV10 single point with band energies (6 atoms, 98 k-points, bands at 26 k-points): 5 s on 4 vCPUs (AMD EPYC).", "r²SCAN single point, 2 runs (6 atoms): 3 s (98 k-points) and 3 s (300 k-points) on 4 vCPUs (AMD EPYC).", "r²SCAN single point with band energies, 2 runs (6 atoms, 98 k-points): 4 s (bands at 35 k-points) and 5 s (bands at 58 k-points) on 4 vCPUs (AMD EPYC).", "r²SCAN+SOC single point with band energies (6 atoms, 98 k-points, with a search for the band edges over many further k-points): 8 s on 16 vCPUs (AMD EPYC).", "Together these used 18 vCPU-minutes."]}}